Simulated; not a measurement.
{"formula": "AcMnAsO6", "space_group": "P312", "property": "effective masses", "method": {"name": "r²SCAN+U without spin–orbit coupling or phonons, as the bare bands' conductivity masses, averaged over each edge's carriers at 300 K", "program": "The DFT code and BoltzTraP2 26.3.1"}, "notes": ["A carrier's mass is the harmonic mean over directions.", "The distance to the next band is the least at one k-point, among the states within 0.1 eV of the edge.", "The masses are averaged over magnetic domains.", "Spin–orbit coupling on its heavy atoms can change the masses markedly.", "The moments are held in their order, which a real crystal may have lost at 300 K. Another order, even of nearly the same energy, can halve or double a heavy mass.", "These masses can depend strongly on the U, and with the same U two codes differed by a quarter in one of our tests. Real carriers in such a crystal may hop as small polarons, which are left out.", "The remaining notes are on the crystal's structure and ground state.", "In our tests on oxides, the gap in r²SCAN with a U missed measured ones by 0.5 eV on average, and was about as often too wide as too narrow.", "r²SCAN+U can choose the wrong magnetic order, or give one to a crystal that really has none."], "caution": "Some of these results are doubtful; see the notes after them.", "values": {"electron_mass_mₑ": 11, "electron_masses_by_direction_mₑ": {"in the ab plane": 14, "along c": 7.6}, "electron_density_of_states_mass_mₑ": 9.1, "effective_density_of_conduction_states_at_300_K_per_cm3": 6.9e+20, "distance_to_the_next_conduction_band_of_its_spin_eV": 0.12, "hole_mass_mₑ": 9.0, "hole_masses_by_direction_mₑ": {"in the ab plane": 9.1, "along c": 9.0}, "hole_density_of_states_mass_mₑ": 10, "effective_density_of_valence_states_at_300_K_per_cm3": 8e+20, "distance_to_the_next_valence_band_of_its_spin_eV": 0.08}, "structure": {"cell": {"a": 4.971, "c": 5.39}, "sites": [["Mn", "1a", 0, 0, 0], ["Ac", "1d", "1/3", "2/3", 0.5], ["As", "1e", "2/3", "1/3", 0], ["O", "6l", 0.343, 0.0553, 0.8057]], "relaxed_in": "r²SCAN+U (U = 1.7 eV on Mn)", "starting_structure": "a calculated one from the Alexandria database"}, "ground_state": {"method": "r²SCAN+U", "program": "dft", "energy_above_hull_meV_per_atom": 41, "magnetic_order": "antiferromagnetic"}, "notes_on_the_results": {"notes": ["The magnetic cell is twice as large as the crystal's primitive cell. That folds the bands, so the next band can be the same one, brought from another wavevector."], "on_the_method": {"known_error": "We have no test on magnets or on bands as narrow as its electrons' and holes', whose masses depend strongly on the functional and the U, and whose real carriers often hop as small polarons."}}, "run_times": {"this_property": ["r²SCAN+U single point with band energies, 5 runs (18 atoms, 224 k-points, spin-polarised): from 73 s (bands at 1 k-point) to 4.8 min (bands at 320 k-points) on 16 vCPUs, summing to 13 min.", "BoltzTraP2, band interpolation and Boltzmann transport (18 atoms, 16 bands, 322 irreducible k-points): 9 s on 4 vCPUs (AMD EPYC).", "Together these used 3.5 vCPU-hours."]}}